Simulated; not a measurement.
{"series": "Ions by the loss of Et from SiEtX2, in the gas", "what_changes": "the ligand X", "about": "These values are gathered from the members' own records, and the series may have further members that aren't given here. A pair of members is compared in the methods that have both. The methods disagree on it if two put it in opposite orders, each by more than any stated margin, and it's otherwise too close to tell if one is within that margin. Signs are counted likewise. A percentage is null where the mean size is within the margin. Agreement between methods doesn't show that they're right.", "quantities": [{"quantity": "the threshold at 0 K of dissociative attachment, with the electron on what is lost, in eV", "methods_and_checks": ["A threshold is the least energy that an electron has to bring for the parts at rest, with no barrier or resonance calculated, and a negative one means that the step gives out energy. Single points in PySCF, in a triple-zeta basis with diffuse functions (quadruple zeta for CCSD(T)), on ωB97X-D3(BJ) structures, with a shared spin–orbit shift and, unless the value is vertical, zero-point energy. A member may never have been made. Each ion has the lowest form that any start reached. Other isomers weren't searched for, and may lie lower. Thresholds of attachment aren't checked against measurements."], "members": [{"member": "e⁻ + SiH2Et → SiH2 + C2H5⁻ (X = H)", "ωB97M-V": 2.72, "PBE0-D3(BJ)": 3.11, "r²SCAN-D4": 3.15, "B2GP-PLYP-D3(BJ)": 2.96, "CCSD(T)": 2.79}, {"member": "e⁻ + SiMe2Et → SiMe2 + C2H5⁻ (X = Me)", "ωB97M-V": 2.63, "PBE0-D3(BJ)": 3.01, "r²SCAN-D4": 3.03, "B2GP-PLYP-D3(BJ)": 2.86, "CCSD(T)": 2.71}, {"member": "e⁻ + SiEtF2 → SiF2 + C2H5⁻ (X = F)", "ωB97M-V": 1.7, "PBE0-D3(BJ)": 2.13, "r²SCAN-D4": 2.18, "B2GP-PLYP-D3(BJ)": 1.97, "CCSD(T)": 1.82}, {"member": "e⁻ + SiEtCl2 → SiCl2 + C2H5⁻ (X = Cl)", "ωB97M-V": 2.0, "PBE0-D3(BJ)": 2.39, "r²SCAN-D4": 2.39, "B2GP-PLYP-D3(BJ)": 2.25, "CCSD(T)": 2.1}, {"member": "e⁻ + SiEt(NMe2)2 → Si(NMe2)2 + C2H5⁻ (X = NMe2, dimethylamido)", "ωB97M-V": 1.72, "PBE0-D3(BJ)": 2.05, "r²SCAN-D4": 2.05, "B2GP-PLYP-D3(BJ)": 1.9, "CCSD(T)": 1.78}, {"member": "e⁻ + SiEt(OMe)2 → Si(OMe)2 + C2H5⁻ (X = OMe, methoxo)", "ωB97M-V": 1.62, "PBE0-D3(BJ)": 2.0, "r²SCAN-D4": 2.03, "B2GP-PLYP-D3(BJ)": 1.84, "CCSD(T)": 1.73}], "agreement": {"margin": 0.05, "all methods": {"on_each_member's_sign": {"agree": 6, "disagree": 0}, "on_each_pair's_order": {"agree": 13, "disagree": 0, "too_close_to_tell": 2}}, "PBE0-D3(BJ) against ωB97M-V": {"on_each_member's_sign": {"agree": 6, "disagree": 0}, "on_each_pair's_order": {"agree": 13, "disagree": 0, "too_close_to_tell": 2}, "mean_difference": 0.383, "mean_absolute_difference_as_percent_of_the_mean_size": 18.6, "mean_absolute_difference_in_changes_between_members_as_percent_of_their_mean_size": 6.3}, "r²SCAN-D4 against ωB97M-V": {"on_each_member's_sign": {"agree": 6, "disagree": 0}, "on_each_pair's_order": {"agree": 13, "disagree": 0, "too_close_to_tell": 2}, "mean_difference": 0.407, "mean_absolute_difference_as_percent_of_the_mean_size": 19.7, "mean_absolute_difference_in_changes_between_members_as_percent_of_their_mean_size": 10.3}, "B2GP-PLYP-D3(BJ) against ωB97M-V": {"on_each_member's_sign": {"agree": 6, "disagree": 0}, "on_each_pair's_order": {"agree": 14, "disagree": 0, "too_close_to_tell": 1}, "mean_difference": 0.232, "mean_absolute_difference_as_percent_of_the_mean_size": 11.2, "mean_absolute_difference_in_changes_between_members_as_percent_of_their_mean_size": 6.4}, "CCSD(T) against ωB97M-V": {"on_each_member's_sign": {"agree": 6, "disagree": 0}, "on_each_pair's_order": {"agree": 13, "disagree": 0, "too_close_to_tell": 2}, "mean_difference": 0.09, "mean_absolute_difference_as_percent_of_the_mean_size": 4.4, "mean_absolute_difference_in_changes_between_members_as_percent_of_their_mean_size": 5.1}}}, {"quantity": "the threshold at 0 K of dissociative ionisation, in eV", "methods_and_checks": ["A threshold is the least energy that an electron has to bring for the parts at rest, with no barrier or resonance calculated, and a negative one means that the step gives out energy. Single points in PySCF, in a triple-zeta basis with diffuse functions (quadruple zeta for CCSD(T)), on ωB97X-D3(BJ) structures, with a shared spin–orbit shift and, unless the value is vertical, zero-point energy. A member may never have been made. Each ion has the lowest form that any start reached. Other isomers weren't searched for, and may lie lower. The check that follows covers only the members that are marked as within it. On 16 measured thresholds of dissociative ionisation (of halomethanes, three hydrides and three carbonyls), ωB97M-V is off by a mean of 0.25 eV (2.1%), which passes the limit of 3% that was set beforehand, as do its trends."], "members": [{"member": "e⁻ + SiH2Et → SiH2⁺ + C2H5 + 2 e⁻ (X = H)", "ωB97M-V": 11.52, "PBE0-D3(BJ)": 11.66, "r²SCAN-D4": 11.59, "B2GP-PLYP-D3(BJ)": 11.52, "CCSD(T)": 11.67}, {"member": "e⁻ + SiMe2Et → SiMe2⁺ + C2H5 + 2 e⁻ (X = Me)", "ωB97M-V": 10.13, "PBE0-D3(BJ)": 10.19, "r²SCAN-D4": 10.07, "B2GP-PLYP-D3(BJ)": 10.15, "CCSD(T)": 10.34}, {"member": "e⁻ + SiEtF2 → SiF2⁺ + C2H5 + 2 e⁻ (X = F)", "ωB97M-V": 12.24, "PBE0-D3(BJ)": 12.36, "r²SCAN-D4": 12.18, "B2GP-PLYP-D3(BJ)": 12.27, "CCSD(T)": 12.36}, {"member": "e⁻ + SiEtCl2 → SiCl2⁺ + C2H5 + 2 e⁻ (X = Cl)", "ωB97M-V": 11.38, "PBE0-D3(BJ)": 11.46, "r²SCAN-D4": 11.28, "B2GP-PLYP-D3(BJ)": 11.41, "CCSD(T)": 11.5}, {"member": "e⁻ + SiEt(NMe2)2 → Si(NMe2)2⁺ + C2H5 + 2 e⁻ (X = NMe2, dimethylamido)", "ωB97M-V": 9.03, "PBE0-D3(BJ)": 9.0, "r²SCAN-D4": 8.84, "B2GP-PLYP-D3(BJ)": 8.93, "CCSD(T)": 9.09}, {"member": "e⁻ + SiEt(OMe)2 → Si(OMe)2⁺ + C2H5 + 2 e⁻ (X = OMe, methoxo)", "ωB97M-V": 9.98, "PBE0-D3(BJ)": 10.04, "r²SCAN-D4": 9.86, "B2GP-PLYP-D3(BJ)": 9.93, "CCSD(T)": 10.1}], "agreement": {"margin": 0.05, "all methods": {"on_each_member's_sign": {"agree": 6, "disagree": 0}, "on_each_pair's_order": {"agree": 15, "disagree": 0}}, "PBE0-D3(BJ) against ωB97M-V": {"on_each_member's_sign": {"agree": 6, "disagree": 0}, "on_each_pair's_order": {"agree": 15, "disagree": 0}, "mean_difference": 0.0717, "mean_absolute_difference_as_percent_of_the_mean_size": 0.8, "mean_absolute_difference_in_changes_between_members_as_percent_of_their_mean_size": 4.8}, "r²SCAN-D4 against ωB97M-V": {"on_each_member's_sign": {"agree": 6, "disagree": 0}, "on_each_pair's_order": {"agree": 15, "disagree": 0}, "mean_difference": -0.0767, "mean_absolute_difference_as_percent_of_the_mean_size": 0.9, "mean_absolute_difference_in_changes_between_members_as_percent_of_their_mean_size": 6.9}, "B2GP-PLYP-D3(BJ) against ωB97M-V": {"on_each_member's_sign": {"agree": 6, "disagree": 0}, "on_each_pair's_order": {"agree": 15, "disagree": 0}, "mean_difference": -0.0117, "mean_absolute_difference_as_percent_of_the_mean_size": 0.4, "mean_absolute_difference_in_changes_between_members_as_percent_of_their_mean_size": 4.2}, "CCSD(T) against ωB97M-V": {"on_each_member's_sign": {"agree": 6, "disagree": 0}, "on_each_pair's_order": {"agree": 15, "disagree": 0}, "mean_difference": 0.13, "mean_absolute_difference_as_percent_of_the_mean_size": 1.2, "mean_absolute_difference_in_changes_between_members_as_percent_of_their_mean_size": 3.8}}}, {"quantity": "the threshold at 0 K of dissociative attachment, with the electron on what remains, in eV", "methods_and_checks": ["A threshold is the least energy that an electron has to bring for the parts at rest, with no barrier or resonance calculated, and a negative one means that the step gives out energy. Single points in PySCF, in a triple-zeta basis with diffuse functions (quadruple zeta for CCSD(T)), on ωB97X-D3(BJ) structures, with a shared spin–orbit shift and, unless the value is vertical, zero-point energy. A member may never have been made. Each ion has the lowest form that any start reached. Other isomers weren't searched for, and may lie lower. Thresholds of attachment aren't checked against measurements."], "members": [{"member": "e⁻ + SiH2Et → SiH2⁻ + C2H5 (X = H)", "ωB97M-V": 1.5, "PBE0-D3(BJ)": 1.48, "r²SCAN-D4": 1.34, "B2GP-PLYP-D3(BJ)": 1.59, "CCSD(T)": 1.5}, {"member": "e⁻ + SiMe2Et → SiMe2⁻ + C2H5 (X = Me)", "ωB97M-V": 2.06, "PBE0-D3(BJ)": 2.08, "r²SCAN-D4": 1.93, "B2GP-PLYP-D3(BJ)": 2.11, "CCSD(T)": 2.04}, {"member": "e⁻ + SiEtF2 → SiF2⁻ + C2H5 (X = F)", "ωB97M-V": 1.25, "PBE0-D3(BJ)": 1.29, "r²SCAN-D4": 1.24, "B2GP-PLYP-D3(BJ)": 1.36, "CCSD(T)": 1.34}, {"member": "e⁻ + SiEtCl2 → SiCl2⁻ + C2H5 (X = Cl)", "ωB97M-V": 0.68, "PBE0-D3(BJ)": 0.7, "r²SCAN-D4": 0.61, "B2GP-PLYP-D3(BJ)": 0.74, "CCSD(T)": 0.71}], "agreement": {"margin": 0.05, "all methods": {"on_each_member's_sign": {"agree": 4, "disagree": 0}, "on_each_pair's_order": {"agree": 6, "disagree": 0}}, "PBE0-D3(BJ) against ωB97M-V": {"on_each_member's_sign": {"agree": 4, "disagree": 0}, "on_each_pair's_order": {"agree": 6, "disagree": 0}, "mean_difference": 0.015, "mean_absolute_difference_as_percent_of_the_mean_size": 1.8, "mean_absolute_difference_in_changes_between_members_as_percent_of_their_mean_size": 4.1}, "r²SCAN-D4 against ωB97M-V": {"on_each_member's_sign": {"agree": 4, "disagree": 0}, "on_each_pair's_order": {"agree": 6, "disagree": 0}, "mean_difference": -0.0925, "mean_absolute_difference_as_percent_of_the_mean_size": 6.7, "mean_absolute_difference_in_changes_between_members_as_percent_of_their_mean_size": 11.6}, "B2GP-PLYP-D3(BJ) against ωB97M-V": {"on_each_member's_sign": {"agree": 4, "disagree": 0}, "on_each_pair's_order": {"agree": 6, "disagree": 0}, "mean_difference": 0.0775, "mean_absolute_difference_as_percent_of_the_mean_size": 5.6, "mean_absolute_difference_in_changes_between_members_as_percent_of_their_mean_size": 4.8}, "CCSD(T) against ωB97M-V": {"on_each_member's_sign": {"agree": 4, "disagree": 0}, "on_each_pair's_order": {"agree": 6, "disagree": 0}, "mean_difference": 0.025, "mean_absolute_difference_as_percent_of_the_mean_size": 2.6, "mean_absolute_difference_in_changes_between_members_as_percent_of_their_mean_size": 8.2}}}]}